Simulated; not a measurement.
{"formula": "HfN", "space_group": "Fm-3m", "property": "relaxed structure and ground state", "method": {"name": "r²SCAN0", "program": "dft", "in_general": "The crystal is relaxed with density functional theory in a plane-wave PAW code, using r²SCAN0, a hybrid of r²SCAN with a quarter of exact exchange, with spin. DFT starts from a learned potential's guess (PET-MAD or PET-OMat) where that lies near the starting structure, and from the starting structure too where the guess goes far. A few collinear magnetic orders are tried wherever a moment survives, and the relaxation keeps the starting symmetry unless such an order lowers it. All this is at 0 K, for perfectly ordered crystals, without zero-point energy, spin–orbit coupling, a Hubbard U or long-range dispersion forces. Here r²SCAN relaxes each crystal first and searches its magnetic orders. r²SCAN0 then relaxes it again on a coarser k-mesh, and its energy is corrected to the usual mesh by the change that r²SCAN shows between the two. In HSE06, where we tested it, that leaves an error of about 2 meV per atom in an insulator, and up to 20 in a metal. Where both functionals give a crystal no moments and a gap of over 0.15 eV, and r²SCAN shows that the coarser mesh displaces its structure, that is corrected in the same way."}, "notes": ["r²SCAN0 began from r²SCAN's result, and ran on a coarser k-mesh. Its energy is corrected to the usual mesh by the change that r²SCAN shows between the two, which in a metal leaves it uncertain by 5 to 20 meV per atom."], "structure": {"cell": {"a": 4.512}, "sites": [["Hf", "4a", 0, 0, 0], ["N", "4b", 0.5, 0.5, 0.5]], "relaxed_in": "r²SCAN0", "starting_structure": "a measured one from the Crystallography Open Database", "before_relaxation": {"space_group": "Fm-3m", "cell": {"a": 4.518}, "sites": [["Hf", "4a", 0, 0, 0], ["N", "4b", 0.5, 0.5, 0.5]]}}, "values": {"volume_Å3_per_atom": 11.48, "density_g_per_cm3": 13.92, "formation_energy_eV_per_atom": -1.872, "band_gap_eV": 0.0, "magnetic_order": "none"}, "measured": ["Measured at an unlisted temperature: a = 4.518 Å (Rudy, Metallurgical Transactions 1, 1249, 1970; COD 1539063). The relaxed volume is 0.4% smaller."], "notes_on_the_results": {"notes": ["Relaxed HfN: space group Fm-3m, 2 atoms in the primitive cell, 11.48 Å³ per atom, 13.92 g/cm³", "Neighbours: Hf has 6 N at 2.26 Å and 12 Hf at 3.19 Å [HfN₆ octahedron]. N has 6 Hf at 2.26 Å.", "Formation energy: −1.872 eV per atom, from hcp Hf (space group P6_3/mmc) and N₂ molecules.", "Magnetism: no moments. No lower state with moments came from a search in r²SCAN. r²SCAN0 wasn't started with opposed spins, with which it often opens a gap in a salt whose d levels are partly filled. So such a state may lie lower.", "r²SCAN had relaxed the crystal to 11.58 Å³ per atom.", "Band gap (r²SCAN0): none, so it is a metal."]}, "run_times": {"this_calculation": ["r²SCAN single point, 6 runs (2 atoms): from 2 s (12×12×12 k-mesh) to 10 s (13×13×13 k-mesh, spin-polarised, light settings) on 4 vCPUs (Intel Xeon), summing to 27 s.", "r²SCAN relaxation, 2 runs (2 atoms): 10 s (16×16×16 k-mesh, 4 steps) and 23 s (21×21×21 k-mesh, 2 steps) on 4 vCPUs (Intel Xeon).", "r²SCAN+U single point, 5 runs (2 atoms): from 2 s (7×7×7 k-mesh, spin-polarised) to 9 s (21×21×21 k-mesh, spin-polarised) on 4 vCPUs (AMD EPYC), summing to 19 s.", "r²SCAN0 relaxation (2 atoms, 12×12×12 k-mesh, 4 steps): 4.7 min on 16 vCPUs (Intel Xeon).", "Together these used 80 vCPU-minutes."]}}